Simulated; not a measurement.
{"formula": "Na2MgIrO4", "space_group": "P2/m", "property": "magnetic ground state among collinear orders", "method": {"name": "r²SCAN", "program": "The DFT code, and the DFT code for spin–orbit coupling, in r²SCAN's locally collinear form", "known_error": "On oxides and halides that come out as metals without a U in our tests, it told rightly whether a magnet has a net moment or is an antiferromagnet in 25 of 44, and gave moments to 32 of 38 that have no magnetic order. Its competing phases and elements may have used any of our builds. Put on one zero, their energies agreed within 0.13 meV per atom in nine of ten, but about one magnetic run in fifty ended in another state."}, "notes": ["The moments are spins alone, and a site's is that within a sphere whose radius is about 0.4 of its atom's shortest bond. That holds only a third to three quarters of a 4d or 5d ion's spin.", "A label such as O1 counts that element's sites, in the structure's order.", "The values with spin–orbit coupling rest on a further run, with no atom moved and the spins started along c. All the others leave it out.", "The ground state's two gaps alone don't show whether spin–orbit coupling has inverted the bands.", "Without a U, r²SCAN can turn an insulating oxide or halide with moments into a metal.", "The magnetic orders were compared without spin–orbit coupling, which is strong on Ir, and can change which is lowest.", "r²SCAN can give a metal moments that are too large, or that the real one lacks, and can choose the wrong order."], "caution": "Some of these results are doubtful; see the notes after them.", "structure": {"cell": {"a": 5.238, "b": 3.135, "c": 5.539, "beta": 109.01}, "sites": [["Na", "1a", 0, 0, 0], ["Na", "1e", 0.5, 0.5, 0], ["Mg", "1f", 0, 0.5, 0.5], ["Ir", "1g", 0.5, 0, 0.5], ["O", "2m", 0.242, 0, 0.704], ["O", "2n", 0.2786, 0.5, 0.3006]], "relaxed_in": "r²SCAN", "starting_structure": "a calculated one from the Alexandria database"}, "values": {"magnetic_order": "ferromagnetic", "kind_of_order_is_decided_in_this_method": false, "net_moment_μB_per_formula_unit": 1.0, "magnetisation_T": 0.14, "site_moments_μB": {"Ir": 0.47, "O1": 0.1, "O2": 0.06}, "spin_polarisation_at_fermi_level_percent": -100, "whole_band_gap_of_the_insulating_spin_eV": 2.4, "with_spin_orbit": {"sizes_of_spin_moments_μB": {"Ir": 0.08}, "net_spin_moment_μB_per_formula_unit": 0.2}, "without_it_on_the_same_k_points": {"sizes_of_spin_moments_μB": {"Ir": 0.47}, "net_spin_moment_μB_per_formula_unit": 1.0}, "list_of_orders": [{"order": "parallel spins", "energy_meV_per_magnetic_atom": 0}, {"order": "spins opposed in none of the Ir–Ir pairs at 3.14 Å, none at 5.24 Å and all at 5.54 Å", "energy_meV_per_magnetic_atom": 1.2}, {"order": "spins opposed in none of the Ir–Ir pairs at 3.14 Å, all at 5.24 Å and none at 5.54 Å", "energy_meV_per_magnetic_atom": 9.6}, {"order": "spins opposed in half of the Ir–Ir pairs at 3.14 Å, none at 5.24 Å and none at 5.54 Å", "energy_meV_per_magnetic_atom": 12.0}, {"order": "spins opposed in all of the Ir–Ir pairs at 3.14 Å, all at 5.24 Å and all at 5.54 Å", "energy_meV_per_magnetic_atom": 19.4}]}, "ground_state": {"method": "r²SCAN", "program": "The DFT code, and the DFT code for spin–orbit coupling, in r²SCAN's locally collinear form", "energy_above_hull_meV_per_atom": 6}, "notes_on_the_results": {"notes": ["By their coarse meshes of k-points, the list's energies can be several meV off.", "The polarisation is averaged over about 0.1 eV, and is negative since it favours the minority spin.", "The magnetic order is undecided, since the lowest states are too close to rank with confidence. The values are for one of them.", "This is the lowest state found from 11 collinear starts. The list's distances and energies, per Ir, are from rougher runs with fewer k-points, on the structure relaxed from parallel spins. The list leaves out further states, from +12.6 up.", "It is a half-metal, with its gap in the majority spin.", "The run with the coupling has a gap of 0.06 eV, and the ground state has none without it, where one under 0.05 eV counts as none. The spins' common axis was held where it started, and another may be lower in energy.", "With spin–orbit coupling, Ir's spin density can point many ways within each atom, and r²SCAN has no unique form for that. The run with it takes the locally collinear form, which follows the spin's direction at each point. The gap and Ir's spin can depend strongly on that choice, and on the code. The projected form, which is the DFT code's default and takes only the spin along one axis, tends to give narrower gaps, and the multicollinear form wider ones. None is known to be the most accurate.", "The integral of the spin density's size, whatever its direction, is 0.94 μB per formula unit with the coupling and 1.06 without it."]}}